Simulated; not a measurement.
{"formula": "AgCuCrF6", "space_group": "C2/c", "property": "surface energy and band edges", "of": {"face": "(1 1 -1)", "termination": "half a plane of F, with half a plane of Ag at 0.74 Å, F at 0.86 Å, Cu at 1.08 Å, half a plane of F at 1.48 Å and F at 1.69 Å beneath it as cut"}, "method": {"name": "r²SCAN+U (U = 1 eV on Cr) on a slab", "program": "dft"}, "notes": ["The cut isn't flat, but goes round some atoms.", "The cut breaks 6.9 Ag–F (2.35 to 2.51 Å), 5.2 Cu–F (1.94 to 2.25 Å) and 1.7 Cr–F (1.93 Å) bonds per nm², for the two new faces together.", "With a U, the d or f electrons at a face may have several states, and no other was sought.", "The slab is bare and stoichiometric. A learned potential (PET-OMat) chose its cut and starting positions, from which r²SCAN+U relaxed it.", "The remaining notes are on the crystal's structure and ground state.", "r²SCAN+U can choose the wrong magnetic order, or give one to a crystal that really has none."], "caution": "Some of these results are doubtful; see the notes after them.", "values": {"surface_energy_J_per_m2": null, "ionisation_energy_eV": null, "electron_affinity_eV": null}, "structure": {"cell": {"a": 5.418, "b": 8.833, "c": 10.276, "beta": 91.46}, "sites": [["Ag", "4a", 0, 0, 0], ["Cu", "4e", 0, 0.3308, 0.25], ["Cr", "4e", 0, 0.6667, 0.25], ["F", "8f", 0.1281, 0.4981, 0.3534], ["F", "8f", 0.1485, 0.1889, 0.8613], ["F", "8f", 0.1936, 0.1778, 0.342]], "relaxed_in": "r²SCAN+U (U = 1 eV on Cr)", "starting_structure": "a calculated one from the Alexandria database", "slab": {"atoms": 108, "thickness_A": 12.7, "surface_cell": {"a": 10.36, "b": 11.49, "gamma": 103.6}}}, "ground_state": {"method": "r²SCAN+U", "program": "dft", "energy_above_hull_meV_per_atom": 34, "magnetic_order": "antiferromagnetic"}, "notes_on_the_results": {"notes": ["More than 3.5 Å below the face, neighbouring atoms move 0.5 Å against each other as the slab relaxes, so it may no longer be a piece of this crystal. So its figures are unreliable, and none is given as a value.", "The remaining notes are on the crystal's structure and ground state.", "The crystal's relaxation began in space group P-31c with 18 atoms in the primitive cell, and didn't keep that symmetry.", "The crystal has moments on Cu, which has no U, and in our tests on such compounds the gap in r²SCAN+U was typically a third of HSE06's."], "on_the_method": {"known_error": "None applies, since it gives no value."}}, "run_times": {"this_property": ["The learned potential PET-OMat, first guess at the structure, which DFT may not use (36 atoms): 10 s on 4 vCPUs (AMD EPYC).", "The learned potential PET-OMat, screening and relaxations of candidate slabs, 6 runs: from 8 s (at most 96 atoms) to 14 min (at most 191 atoms, 10 faces) on 16 vCPUs, summing to 24 min.", "r²SCAN+U relaxation in a fixed cell, 6 runs (spin-polarised, cell with vacuum): from 3.5 min (72 atoms, 15 k-points, 11 steps) to 15 min (180 atoms, 9 k-points, 6 steps) on 16 vCPUs (AMD EPYC), summing to 48 min.", "r²SCAN+U relaxation in a fixed cell, 2 runs (180 atoms, 16 k-points, spin-polarised, cell with vacuum): 16 min (8 steps) and 19 min (5 steps) on 32 vCPUs.", "r²SCAN+U single point, 11 runs (spin-polarised): from 49 s (36 atoms, 72 k-points) to 9.8 min (108 atoms, 30 k-points, cell with vacuum) on 16 vCPUs (AMD EPYC), summing to 36 min.", "r²SCAN+U single point, 2 runs (180 atoms, spin-polarised, cell with vacuum): 13 min (30 k-points) and 14 min (36 k-points) on 32 vCPUs (AMD EPYC).", "r²SCAN+U single point with band energies, 2 runs (180 atoms, bands at 14 k-points, spin-polarised, cell with vacuum): 15 min (30 k-points) and 19 min (36 k-points) on 32 vCPUs (AMD EPYC).", "r²SCAN+U single point with band energies, 2 runs (36 atoms, bands at 1 k-point, spin-polarised): 18 s (16 k-points) and 29 s (54 k-points) on 16 vCPUs (AMD EPYC).", "HSE06 single point with band energies (36 atoms, 16 k-points, bands at 1 k-point, spin-polarised): 78 s on 32 vCPUs (AMD EPYC).", "HSE06 single point, 2 runs (108 atoms, 4 k-points, spin-polarised, cell with vacuum): 15 to 17 min each on 16 vCPUs (AMD EPYC).", "Together these used 90 vCPU-hours.", "These runs were for 4 cuts of its faces together."]}}